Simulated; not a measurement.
{"material": "Pm-3m YPt₃(111) on I4/mcm Ta₅Si₃(101)", "family": "joints between two conductors", "design": {"substrate": "Ta5Si3", "film": "YPt3", "fit": 1}, "method": "One abrupt interface between two stoichiometric slabs in vacuum, at 0 K, with the film strained to the substrate. Indices are on the axes of each space group's standard setting. Each crystal was relaxed beforehand in r²SCAN+rVV10 in VASP. The learned potential PET-MAD ranked its faces and endings, and with D3 chose the arrangement, and but for magnetic metals and some other magnets set the film's thinning and inner displacements and each slab's far face, which DFT holds as they are. r²SCAN+rVV10 in our DFT code (PAW, 480 eV, dipole correction) relaxed up to 6 Å on each side of the interface, and the same atoms of each slab alone, for up to three pairs of endings. The values are those of the pair with the highest work of separation less the cost of its two cuts, which is the potential's less what the bare slabs gain in DFT.", "check_against_measurements": {"summary": "The works were compared with published values for 30 pairs. The 6 pairs of solid elements, whose values rest on estimated surface energies, were 0.27 J/m² off (root mean square), but the 24 of a metal on a carbide, nitride or boride, mostly measured as liquid drops and then raised by 28% (the median by which the solid metals' calculated surface energies exceed their liquids' measured surface tensions), were 1.3 J/m² too high on average, and their differences hardly beat predicting none (1.15 against 1.26 J/m²). The work functions of 41 faces, nearly all of elements, were 0.31 eV off, and 0.11 eV too low on average. Works between other compounds, and the distance, are unchecked. About a fifth of the library was added after this comparison: most of its magnets, ordered alloys and semimetals, every crystal of over 24 atoms, and those with Pr, Nd or a noble gas.", "properties": {"work of separation": {"bar": "missed, with an error in a change of 1.18 J/m², against a bar of 0.45 and 1.44 for predicting no change", "least_change_taken_as_resolved": "1.45 J/m²"}, "contact potential": {"bar": "missed, with an error in a change of 0.41 eV, against a bar of 0.30 and 0.82 for predicting no change", "least_change_taken_as_resolved": "0.45 eV"}}}, "warnings": ["Nothing tests how far the two crystals would react in time, or whether this interface could be grown. Other faces, endings or oxygen contents can give very different values."], "caution": "Some of these results are doubtful; see the notes after them.", "substrate": {"formula": "Ta5Si3", "space_group": "I4/mcm", "lattice_lengths_A": [9.935, 9.935, 5.081], "face": "(101)", "cells_in_the_ending": 1, "outer_planes_before_relaxing": "Ta, TaSi at 0.5 Å, Ta₂Si at 0.8 Å, Si at 1.2 Å", "on_the_relaxed_bare_face": "each element's outermost atom lies at a depth of 0.0 Å for Ta and 0.3 Å for Si", "bare_work_function_eV": 4.23}, "film": {"formula": "YPt3", "space_group": "Pm-3m", "lattice_lengths_A": [4.088, 4.088, 4.088], "face": "(111)", "cells_in_the_ending": 1, "outer_planes_before_relaxing": "YPt₃, YPt₃ at 2.4 Å", "on_the_relaxed_bare_face": "each element's outermost atom lies at a depth of 0.0 Å for Y and 0.3 Å for Pt", "note": "The lattice lengths are the unstrained crystal's, and the bare levels the strained film's.", "bare_work_function_eV": 4.31}, "fit": "4 cells of YPt₃(111) on 2 of Ta₅Si₃(101), with [1-21] along [010], in 110.9 Å² and 176 atoms; the film is strained by −0.8% and −3.5% in the plane and +1.8% along its normal", "values": {"work_of_separation_J_per_m2": 3.92, "shortest_distance_across_A": 2.42, "contact_potential_eV": 0.08}, "standard_errors": {"work_of_separation_J_per_m2": 0.09, "contact_potential_eV": 0.15, "shortest_distance_across_A": 0.01}, "definitions": {"work_of_separation_J_per_m2": "The energy to part the interface into two relaxed slabs, with the film still strained.", "shortest_distance_across_A": "The shortest distance between an atom of the substrate and one of the film.", "contact_potential_eV": "The film's work function less the substrate's, on the bare faces that join.", "standard_errors": "Rough allowances for tied endings, a field in a slab, charge in r²SCAN's bands or a semimetal's gap on the k-mesh. They aren't statistical, and leave out the method's own error."}, "search": ["the learned potential PET-MAD, with D3's dispersion, relaxed 48 placings of 3 pairs of endings, and has a work of separation of 4.25 J/m² for this one", "Ta₅Si₃ ends, before relaxing and in one cell of its face, in Ta, TaSi at 0.5 Å, Ta₂Si at 0.8 Å, Si at 1.2 Å", "YPt₃ ends, before relaxing and in one cell of its face, in YPt₃, YPt₃ at 2.4 Å"], "other_endings": ["in the same DFT with Ta₅Si₃ ending in TaSi, Ta₂Si at 0.4 Å, Si at 0.8 Å, Ta at 1.2 Å, which ranks 0.03 J/m² behind: contact potential +0.10 eV and work of separation 4.09 J/m², with a bare work function of 4.21 eV for Ta₅Si₃ and Pt–Si nearest across (its joined cell's furthest atom, of Pt, moved 1.10 Å)", "in the same DFT with Ta₅Si₃ ending in Ta, Ta at 0.7 Å, TaSi at 1.2 Å, Ta₂Si at 1.5 Å, which ranks 0.07 J/m² behind: contact potential +0.39 eV and work of separation 4.05 J/m², with a bare work function of 3.92 eV for Ta₅Si₃ and Pt–Si nearest across (its joined cell's furthest atom, of Pt, moved 1.12 Å)", "another pair of endings ties with the first, in this ranking or in the potential's alone, so its values could have come first"], "bonding": "shortest distance across 2.42 Å (Pt–Si, the film's atom first); contacts within 1.17 times their covalent radii and 0.7 Å of both atoms' shortest: Pt–Si 10.8 per nm² at 2.42–2.77 Å, Pt–Ta 19.8 per nm² at 2.60–3.15 Å, Y–Si 3.6 per nm² at 2.95–3.13 Å, Y–Ta 5.4 per nm² at 3.00–3.39 Å", "structure": {"cell_A": [[-6.606, 7.42, 0.0], [-8.334, -7.42, 0.0], [0.0, 0.0, 38.4]], "symbols": "Ta Si Ta Ta Si Ta Si Ta Ta Si Ta Ta Si Ta Si Ta Ta Si Ta Ta Si Ta Si Ta Ta Si Ta Ta Si Ta Si Ta Ta Si Ta Ta Si Ta Si Ta Ta Si Ta Ta Si Ta Si Ta Ta Si Ta Ta Si Ta Si Ta Ta Si Ta Ta Si Ta Si Ta Ta Si Ta Ta Si Ta Si Ta Ta Si Ta Ta Si Ta Si Ta Ta Si Ta Ta Si Ta Si Ta Ta Si Ta Ta Si Ta Si Ta Y Pt Pt Pt Y Pt Pt Pt Y Pt Pt Pt Y Pt Pt Pt Y Pt Pt Pt Y Pt Pt Pt Y Pt Pt Pt Y Pt Pt Pt Y Pt Pt Pt Y Pt Pt Pt Y Pt Pt Pt Y Pt Pt Pt Y Pt Pt Pt Y Pt Pt Pt Y Pt Pt Pt Y Pt Pt Pt Y Pt Pt Pt Y Pt Pt Pt Y Pt Pt Pt Y Pt Pt Pt", "substrate_atoms": 96, "positions_from_the_learned_potential_A": [[-8.75, -3.99, 7.13], [-4.36, 0.55, 7.36], [-9.68, -1.09, 7.61], [-6.95, 0.72, 7.42], [-11.17, -3.26, 7.39], [-5.19, 3.02, 7.88], [-6.35, 5.42, 7.69], [-2.24, 1.71, 8.38], [-12.43, -1.54, 8.93], [-8.2, -5.15, 9.48], [-9.55, -2.9, 9.67], [-7.74, -0.29, 9.71], [-3.57, 3.44, 9.83], [-4.97, 1.17, 10.01], [-10.36, -0.42, 10.21], [-5.96, 4.24, 10.58], [-2.06, 1.86, 11.3], [-13.47, -0.89, 11.65], [-11.39, -2.49, 11.92], [-8.61, -1.02, 12.06], [-4.45, 2.69, 12.06], [-6.83, 1.57, 12.19], [-9.05, -3.6, 12.44], [-3.92, 0.23, 12.85], [-5.84, 4.38, 13.53], [-1.58, 0.8, 13.94], [-2.93, 3.04, 14.18], [-9.51, -1.79, 14.33], [-5.29, 1.92, 14.3], [-14.17, -0.32, 14.44], [-12.09, -1.92, 14.72], [-8.56, -4.69, 15.09], [-3.78, 0.37, 15.8], [-6.89, 5.02, 16.13], [-4.79, 3.41, 16.42], [-10.37, -2.56, 16.65], [-6.14, 1.17, 16.54], [-1.07, 0.05, 16.72], [-2.44, 2.3, 16.99], [-13.14, -1.3, 17.29], [-8.39, -4.57, 18.05], [-10.88, -0.81, 18.54], [-4.63, 1.54, 18.7], [-11.18, -3.45, 18.99], [-7.0, 0.41, 18.81], [-8.47, -1.76, 18.87], [-5.45, 4.11, 19.03], [-1.95, 1.19, 19.46], [-7.88, 3.43, 7.13], [-11.83, 0.55, 7.36], [-2.21, -1.09, 7.61], [-7.81, -6.7, 7.42], [-3.7, -3.26, 7.39], [-6.05, -4.4, 7.88], [-7.21, -2.0, 7.69], [-9.71, 1.71, 8.38], [-4.96, -1.54, 8.93], [-7.34, 2.27, 9.48], [-8.69, 4.52, 9.67], [-6.87, 7.13, 9.71], [-11.04, 3.44, 9.83], [-12.44, 1.17, 10.01], [-2.89, -0.42, 10.21], [-6.82, -3.18, 10.58], [-9.53, 1.86, 11.3], [-6.0, -0.89, 11.65], [-3.92, -2.49, 11.92], [-1.14, -1.02, 12.06], [-5.31, -4.73, 12.06], [-7.69, -5.85, 12.19], [-8.18, 3.82, 12.44], [-11.39, 0.23, 12.85], [-6.7, -3.04, 13.53], [-9.05, 0.8, 13.94], [-10.4, 3.04, 14.18], [-2.03, -1.79, 14.32], [-12.78, 1.92, 14.31], [-6.68, -0.31, 14.42], [-4.61, -1.92, 14.7], [-7.67, 2.73, 15.03], [-11.27, 0.36, 15.82], [-7.78, -2.43, 16.19], [-5.69, -4.01, 16.4], [-2.89, -2.54, 16.62], [-7.06, -6.25, 16.55], [-8.5, 0.08, 16.61], [-9.91, 2.35, 16.88], [-5.67, -1.31, 17.22], [-7.52, 2.94, 17.84], [-3.38, -0.78, 18.46], [-12.11, 1.51, 18.59], [-10.33, 3.95, 18.96], [-14.48, 0.4, 18.92], [-7.63, 5.65, 18.96], [-6.35, -3.43, 19.18], [-9.41, 1.17, 19.18], [-1.93, 1.25, 31.27], [-6.72, 0.33, 30.94], [-4.0, -0.61, 30.94], [-4.62, 2.19, 30.94], [-4.14, 3.74, 28.58], [-3.52, 0.96, 28.61], [-6.25, 1.91, 28.61], [-9.79, -4.62, 28.61], [-5.14, 0.66, 26.22], [-8.7, -5.83, 26.22], [-3.06, 2.51, 26.22], [-2.45, -0.27, 26.22], [-1.99, 1.3, 23.66], [-6.71, 0.37, 23.98], [-4.02, -0.57, 23.95], [-4.66, 2.23, 23.97], [-4.24, 3.5, 21.6], [-5.01, 0.7, 21.78], [-6.72, 2.32, 20.32], [-9.79, -4.43, 21.27], [-6.09, -2.46, 31.27], [-10.88, -3.38, 30.94], [-8.17, -4.32, 30.94], [-8.79, -1.52, 30.94], [-8.31, 0.03, 28.58], [-7.69, -2.75, 28.61], [-10.41, -1.8, 28.61], [-5.62, -0.91, 28.61], [-9.31, -3.05, 26.22], [-4.53, -2.12, 26.22], [-7.22, -1.2, 26.22], [-6.61, -3.98, 26.22], [-6.12, -2.4, 23.74], [-10.9, -3.34, 23.8], [-8.2, -4.28, 23.77], [-8.84, -1.5, 23.79], [-7.94, 0.08, 21.64], [-7.71, -2.74, 21.31], [-10.27, -1.75, 21.05], [-5.59, -1.24, 19.91], [-7.31, 3.11, 31.27], [-12.1, 2.18, 30.94], [-9.39, 1.24, 30.94], [-10.01, 4.05, 30.94], [-2.92, -1.82, 28.58], [-8.91, 2.82, 28.61], [-5.03, -3.66, 28.61], [-6.84, 4.65, 28.61], [-10.53, 2.51, 26.22], [-5.75, 3.44, 26.22], [-8.44, 4.37, 26.22], [-7.83, 1.59, 26.22], [-7.37, 3.11, 23.71], [-12.15, 2.21, 23.79], [-9.45, 1.26, 23.79], [-10.05, 4.08, 23.76], [-3.12, -1.48, 21.49], [-9.12, 3.01, 21.26], [-5.06, -3.7, 21.35], [-6.86, 4.75, 21.4], [-11.48, -0.6, 31.27], [-7.94, 5.89, 30.94], [-5.22, 4.95, 30.94], [-14.17, 0.34, 30.94], [-7.09, -5.53, 28.58], [-13.07, -0.89, 28.61], [-0.86, 0.05, 28.61], [-11.01, 0.94, 28.61], [-6.36, 6.22, 26.22], [-9.92, -0.27, 26.22], [-12.61, 0.66, 26.22], [-12.0, -2.12, 26.22], [-11.57, -0.59, 23.64], [-7.96, 5.93, 23.79], [-5.3, 4.99, 23.83], [-14.23, 0.38, 23.83], [-7.12, -5.57, 21.4], [-12.93, -1.15, 20.06], [-0.66, -0.1, 21.37], [-10.96, 1.0, 21.3]], "relaxed_positions_A": [[-8.75, -3.99, 7.13], [-4.36, 0.55, 7.36], [-9.68, -1.09, 7.61], [-6.95, 0.72, 7.42], [-11.17, -3.26, 7.39], [-5.19, 3.02, 7.88], [-6.35, 5.42, 7.69], [-2.24, 1.71, 8.38], [-12.43, -1.54, 8.93], [-8.2, -5.15, 9.48], [-9.55, -2.9, 9.67], [-7.74, -0.29, 9.71], [-3.57, 3.44, 9.83], [-4.97, 1.17, 10.01], [-10.36, -0.42, 10.21], [-5.96, 4.24, 10.58], [-2.06, 1.86, 11.3], [-13.47, -0.89, 11.65], [-11.39, -2.49, 11.92], [-8.61, -1.02, 12.06], [-4.45, 2.69, 12.06], [-6.83, 1.57, 12.19], [-9.05, -3.6, 12.44], [-3.92, 0.23, 12.85], [-5.84, 4.38, 13.53], [-1.58, 0.8, 13.94], [-2.93, 3.04, 14.18], [-9.49, -1.8, 14.34], [-5.29, 1.92, 14.32], [-14.17, -0.32, 14.44], [-12.09, -1.92, 14.71], [-8.57, -4.69, 15.1], [-3.78, 0.35, 15.81], [-6.88, 5.01, 16.13], [-4.77, 3.4, 16.44], [-10.37, -2.58, 16.67], [-6.13, 1.17, 16.58], [-1.05, 0.03, 16.75], [-2.41, 2.29, 16.98], [-13.16, -1.29, 17.26], [-8.39, -4.59, 18.07], [-10.91, -0.83, 18.53], [-4.63, 1.55, 18.75], [-11.16, -3.5, 19.03], [-7.03, 0.4, 18.84], [-8.5, -1.74, 18.9], [-5.43, 4.13, 18.98], [-1.96, 1.2, 19.51], [-7.88, 3.43, 7.13], [-11.83, 0.55, 7.36], [-2.21, -1.09, 7.61], [-7.81, -6.7, 7.42], [-3.7, -3.26, 7.39], [-6.05, -4.4, 7.88], [-7.21, -2.0, 7.69], [-9.71, 1.71, 8.38], [-4.96, -1.54, 8.93], [-7.34, 2.27, 9.48], [-8.69, 4.52, 9.67], [-6.87, 7.13, 9.71], [-11.04, 3.44, 9.83], [-12.44, 1.17, 10.01], [-2.89, -0.42, 10.21], [-6.82, -3.18, 10.58], [-9.53, 1.86, 11.3], [-6.0, -0.89, 11.65], [-3.92, -2.49, 11.92], [-1.14, -1.02, 12.06], [-5.31, -4.73, 12.06], [-7.69, -5.85, 12.19], [-8.18, 3.82, 12.44], [-11.39, 0.23, 12.85], [-6.7, -3.04, 13.53], [-9.05, 0.8, 13.94], [-10.4, 3.04, 14.18], [-2.02, -1.79, 14.33], [-12.78, 1.92, 14.33], [-6.68, -0.31, 14.43], [-4.61, -1.92, 14.7], [-7.68, 2.73, 15.06], [-11.27, 0.35, 15.82], [-7.77, -2.44, 16.21], [-5.65, -4.0, 16.43], [-2.89, -2.55, 16.65], [-7.06, -6.25, 16.57], [-8.48, 0.07, 16.63], [-9.9, 2.33, 16.87], [-5.65, -1.3, 17.23], [-7.54, 2.92, 17.89], [-3.35, -0.76, 18.48], [-12.11, 1.52, 18.58], [-10.32, 3.91, 18.99], [-14.48, 0.41, 19.0], [-7.61, 5.66, 18.98], [-6.35, -3.42, 19.18], [-9.46, 1.12, 19.21], [-1.92, 1.28, 31.3], [-6.71, 0.35, 30.97], [-3.99, -0.59, 30.97], [-4.61, 2.21, 30.97], [-4.14, 3.76, 28.62], [-3.51, 0.98, 28.64], [-6.24, 1.93, 28.64], [-9.78, -4.6, 28.64], [-5.13, 0.68, 26.25], [-8.69, -5.81, 26.25], [-3.05, 2.53, 26.25], [-2.44, -0.25, 26.25], [-1.97, 1.33, 23.73], [-6.69, 0.4, 24.0], [-4.03, -0.53, 23.96], [-4.66, 2.25, 24.0], [-4.27, 3.55, 21.63], [-4.99, 0.75, 21.78], [-6.72, 2.35, 20.33], [-9.79, -4.4, 21.3], [-6.09, -2.43, 31.3], [-10.87, -3.36, 30.97], [-8.16, -4.3, 30.97], [-8.78, -1.5, 30.97], [-8.3, 0.05, 28.62], [-7.68, -2.73, 28.64], [-10.41, -1.78, 28.64], [-5.61, -0.89, 28.64], [-9.3, -3.03, 26.25], [-4.52, -2.1, 26.25], [-7.21, -1.18, 26.25], [-6.6, -3.96, 26.25], [-6.12, -2.38, 23.79], [-10.89, -3.32, 23.82], [-8.2, -4.25, 23.8], [-8.84, -1.48, 23.81], [-7.93, 0.12, 21.68], [-7.7, -2.69, 21.33], [-10.27, -1.7, 21.09], [-5.61, -1.22, 19.92], [-7.31, 3.13, 31.3], [-12.09, 2.2, 30.97], [-9.38, 1.26, 30.97], [-10.0, 4.07, 30.97], [-2.92, -1.8, 28.62], [-8.9, 2.84, 28.64], [-5.02, -3.64, 28.64], [-6.83, 4.67, 28.64], [-10.52, 2.53, 26.25], [-5.74, 3.46, 26.25], [-8.43, 4.39, 26.25], [-7.82, 1.61, 26.25], [-7.37, 3.14, 23.79], [-12.13, 2.23, 23.83], [-9.45, 1.29, 23.84], [-10.05, 4.11, 23.78], [-3.14, -1.44, 21.52], [-9.09, 3.08, 21.29], [-5.06, -3.65, 21.36], [-6.88, 4.77, 21.45], [-11.47, -0.58, 31.3], [-7.93, 5.91, 30.97], [-5.21, 4.97, 30.97], [-14.16, 0.36, 30.97], [-7.08, -5.51, 28.62], [-13.07, -0.87, 28.64], [-0.85, 0.07, 28.64], [-11.0, 0.96, 28.64], [-6.35, 6.24, 26.25], [-9.91, -0.25, 26.25], [-12.6, 0.68, 26.25], [-11.99, -2.1, 26.25], [-11.56, -0.57, 23.69], [-7.96, 5.96, 23.82], [-5.3, 5.02, 23.86], [-14.23, 0.39, 23.86], [-7.09, -5.55, 21.45], [-12.87, -1.1, 20.04], [-0.66, -0.07, 21.41], [-10.9, 1.07, 21.39]], "largest_force_eV_per_A": 0.028}, "notes_on_the_results": {"warnings": ["The joined cell has rearranged, moving an atom of Pt in YPt₃ by 1.6 Å, and another search could end elsewhere."]}, "run_times": ["structure search with the learned potential PET-MAD and D3 (176 atoms): 402 s on 16 vCPUs (AMD EPYC).", "r²SCAN+rVV10 relaxation of a slab in our DFT code, 7 runs (80 to 176 atoms): 72 to 1,054 s each on 16 vCPUs (AMD EPYC, Intel Xeon).", "r²SCAN+rVV10 single point of a slab in our DFT code, 3 runs (176 atoms): 266 to 457 s each on 60 vCPUs (AMD EPYC, Intel Xeon).", "r²SCAN+rVV10 single point of a slab in our DFT code, 4 runs (80 to 96 atoms): 49 to 203 s each on 16 vCPUs (AMD EPYC, Intel Xeon)."]}